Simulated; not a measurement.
{"formula": "CuSe", "space_group": "P6_3/mmc", "property": "relaxed structure and ground state", "method": {"name": "PBE+D3", "program": "dft", "in_general": "The crystal is relaxed with density functional theory in a plane-wave PAW code, using PBE+D3, with spin. That is PBE, a GGA functional, with the D3(BJ) correction for dispersion forces. DFT starts from a learned potential's guess (PET-MAD or PET-OMat) where that lies near the starting structure, and from the starting structure too where the guess goes far. A few collinear magnetic orders are tried wherever a moment survives, and the relaxation keeps the starting symmetry unless such an order lowers it. All this is at 0 K, for perfectly ordered crystals, without zero-point energy, spin–orbit coupling or a Hubbard U."}, "structure": {"cell": {"a": 3.971, "c": 17.213}, "sites": [["Cu", "2c", "1/3", "2/3", 0.25], ["Cu", "4f", "1/3", "2/3", 0.6076], ["Se", "2d", "1/3", "2/3", 0.75], ["Se", "4e", 0, 0, 0.07]], "relaxed_in": "PBE+D3", "starting_structure": "a calculated one from the Materials Project", "before_relaxation": {"space_group": "P6_3/mmc", "cell": {"a": 4.021, "c": 17.485}, "sites": [["Cu", "2c", "1/3", "2/3", 0.25], ["Cu", "4f", "1/3", "2/3", 0.6077], ["Se", "2d", "1/3", "2/3", 0.75], ["Se", "4e", 0, 0, 0.0695]]}}, "values": {"volume_Å3_per_atom": 19.59, "density_g_per_cm3": 6.04, "formation_energy_eV_per_atom": -0.051, "band_gap_eV": 0.0, "magnetic_order": "none"}, "notes_on_the_results": {"notes": ["Relaxed CuSe: space group P6_3/mmc, 12 atoms in the primitive cell, 19.59 Å³ per atom, 6.04 g/cm³", "Neighbours: Cu1 has 3 Se at 2.29 Å [CuSe₃ trigonal plane]. Cu2 has 4 Se (3 at 2.38 and 1 at 2.45 Å) [CuSe₄ tetrahedron, angles 106 to 113°]. Se1 has 5 Cu (3 at 2.29 and 2 at 2.45 Å). Se2 has 3 Cu at 2.38 Å and 1 Se at 2.41 Å. The shortest Cu–Cu distance is 3.36 Å.", "Formation energy: −0.051 eV per atom, from fcc Cu (space group Fm-3m) and trigonal Se (space group P3_121).", "Magnetism: no moments. No lower state came from starting with parallel spins.", "Band gap (PBE+D3): none, so it is a metal. Its electrons could fill whole bands, but these overlap the next by at least 1.53 eV. The density of states at the Fermi level, averaged over about 0.1 eV, is 0.29 per eV per atom."]}, "run_times": {"this_calculation": ["PBE+D3 single point, 5 runs (12 atoms): from 9 s (162 k-points, light settings) to 49 s (162 k-points, spin-polarised, light settings) on 4 vCPUs, summing to 98 s.", "PBE+D3 relaxation (12 atoms, 300 k-points, 5 steps): 88 s on 4 vCPUs (Intel Xeon).", "PBE+D3 relaxation (12 atoms, 441 k-points, 4 steps): 25 s on 16 vCPUs (Intel Xeon).", "PBE+D3 single point with band energies (12 atoms, 300 k-points, bands at 114 k-points): 48 s on 4 vCPUs (Intel Xeon).", "s-dftd3, D3 dispersion energies at several volumes (12 atoms): 1 s on 4 vCPUs (AMD EPYC).", "Together these used 22 vCPU-minutes."]}}